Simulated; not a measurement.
{"formula": "TlBa3Br7", "space_group": "Cmcm", "property": "electric field gradients and quadrupole couplings", "method": {"name": "r²SCAN+rVV10", "program": "dft", "known_error": "In our tests on 74 crystals, 83 quadrupole couplings of various elements lay typically 10% from the measured ones, and within 25% four times in five, though small ones can be far off."}, "notes": ["The gradients are for atoms at rest. Vzz is the tensor's principal value of largest size. A coupling is the size of eQVzz/h, for the isotope's tabulated quadrupole moment Q (Stone, IAEA, INDC(NDS)-0833, 2021). A site's number counts its element's sites in the structure's order.", "Spin–orbit coupling is left out, which can move the gradients at and beside Tl. In our tests it moved some heavy elements' by next to nothing, and Bi's in Bi₂Se₃ by over half.", "We haven't compared a gradient at Tl with measurement, so the known error doesn't cover it.", "The remaining notes are on the crystal's structure and ground state.", "Without spin–orbit coupling, the gap in r²SCAN+rVV10 of a halide of Tl or Pb is typically about 10% too narrow.", "With spin–orbit coupling a gap in r²SCAN+rVV10 is usually too narrow, so it needn't be nearer the real one than the gap without."], "caution": "Some of these results are doubtful; see the notes after them.", "structure": {"cell": {"a": 11.067, "b": 15.204, "c": 10.579}, "sites": [["Tl", "4a", 0, 0, 0], ["Ba", "4b", 0, 0.5, 0], ["Ba", "8g", 0.2308, 0.2366, 0.25], ["Br", "4c", 0, 0.1148, 0.25], ["Br", "4c", 0, 0.3733, 0.25], ["Br", "4c", 0, 0.6396, 0.25], ["Br", "16h", 0.246, 0.1241, 0.5171]], "relaxed_in": "r²SCAN+rVV10", "starting_structure": "a calculated one from the Alexandria database"}, "values": {"sites": {"Tl": {"Vzz_1e21_V_per_m2": 13.7, "asymmetry": 0.44}, "Ba1": {"Vzz_1e21_V_per_m2": 3.18, "asymmetry": 0.99, "isotope": "137Ba", "quadrupole_coupling_size_MHz": 18.2, "highest_NQR_line_MHz": 10.5}, "Ba2": {"Vzz_1e21_V_per_m2": 4.03, "asymmetry": 0.66, "isotope": "137Ba", "quadrupole_coupling_size_MHz": 23.0, "highest_NQR_line_MHz": 12.3}, "Br1": {"Vzz_1e21_V_per_m2": 2.68, "asymmetry": 0.32, "Vzz_axis": "along b", "isotope": "79Br", "quadrupole_coupling_size_MHz": 20.0, "highest_NQR_line_MHz": 10.2}, "Br2": {"Vzz_1e21_V_per_m2": 4.09, "asymmetry": 0.68, "Vzz_axis": "along b", "isotope": "79Br", "quadrupole_coupling_size_MHz": 30.5, "highest_NQR_line_MHz": 16.4}, "Br3": {"Vzz_1e21_V_per_m2": 2.18, "asymmetry": 0.96, "Vzz_axis": "along b", "isotope": "79Br", "quadrupole_coupling_size_MHz": 16.3, "highest_NQR_line_MHz": 9.32}, "Br4": {"Vzz_1e21_V_per_m2": 3.99, "asymmetry": 0.37, "Vzz_axis": "at 56° to its shortest bond (to Ba)", "isotope": "79Br", "quadrupole_coupling_size_MHz": 29.8, "highest_NQR_line_MHz": 15.2}}}, "ground_state": {"method": "r²SCAN+rVV10", "program": "dft", "energy_above_hull_meV_per_atom": 89, "magnetic_order": "none"}, "notes_on_the_results": {"notes": ["By Löwdin's projections, Br1's p orbital along the axis of Vzz holds 1.80 electrons, and the two across it 1.81 each on average; Br2's p orbital along the axis of Vzz holds 1.80 electrons, and the two across it 1.82 each on average; Br4's p orbital along the axis of Vzz holds 1.82 electrons, and the two across it 1.83 each on average. These counts move charge from anions to cations, so they compare only between sites with like neighbours, and to about 0.03 electron. In our tests an imbalance of under 0.2 electron followed the gradient poorly.", "Where the asymmetry is near 1, Vzz's sign and axis say little."]}, "run_times": {"this_property": ["r²SCAN+rVV10 single point with electric field gradients (22 atoms, 48 k-points): 21 s on 16 vCPUs (Intel Xeon).", "r²SCAN+rVV10 single point (22 atoms, 48 k-points): 14 s on 16 vCPUs (AMD EPYC).", "Together these used 9.3 vCPU-minutes."]}}